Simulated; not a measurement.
{"formula": "Ni3Pa(BO3)4", "space_group": "C2", "property": "magnetic ground state among collinear orders", "method": {"name": "r²SCAN+U (U = 2.4 eV on Ni)", "program": "dft", "known_error": "On oxides and halides with a U in our tests, it told rightly whether a magnet has a net moment or is an antiferromagnet in 158 of 184, missed measured ordered moments by 0.3 μB on average, and gave an order to 10 of 11 that really have none."}, "notes": ["The moments are spins alone, and a site's is that within a sphere whose radius is about 0.4 of its atom's shortest bond.", "A label such as Ni2 counts that element's sites, in the structure's order.", "The values with spin–orbit coupling rest on a further run, with no atom moved and the spins started along c. All the others leave it out.", "The polarisation is averaged over about 0.1 eV.", "Few compounds of Pa have been made, so a missing competing phase is likelier than usual."], "caution": "Some of these results are doubtful; see the notes after them.", "structure": {"cell": {"a": 7.724, "b": 9.214, "c": 6.092, "beta": 114.11}, "sites": [["Ni", "2a", 0, 0, 0], ["Ni", "4c", 0.2158, 0.3371, 0.5369], ["Pa", "2a", 0, 0.599, 0], ["B", "2b", 0, 0.0527, 0.5], ["B", "2b", 0, 0.6084, 0.5], ["B", "4c", 0.2252, 0.2861, 0.0558], ["O", "2b", 0, 0.2002, 0.5], ["O", "2b", 0, 0.4636, 0.5], ["O", "4c", 0.0717, 0.981, 0.3596], ["O", "4c", 0.0898, 0.678, 0.3754], ["O", "4c", 0.165, 0.3846, 0.1777], ["O", "4c", 0.181, 0.8286, 0.0819], ["O", "4c", 0.2236, 0.1359, 0.0686]], "relaxed_in": "r²SCAN+U (U = 2.4 eV on Ni)", "starting_structure": "a calculated one from the Alexandria database"}, "values": {"magnetic_order": "ferromagnetic", "kind_of_order_is_decided_in_this_method": true, "net_moment_μB_per_formula_unit": 5.0, "magnetisation_T": 0.29, "site_moments_μB": {"Ni2": 1.61, "Ni1": 1.63, "Pa": 0.04, "O6": 0.05, "O2": 0.03, "O3": -0.1, "O1": -0.08}, "spin_polarisation_at_fermi_level_percent": 100, "whole_band_gap_of_the_insulating_spin_eV": 2.5, "with_spin_orbit": {"sizes_of_spin_moments_μB": {"Ni": 1.62}, "net_spin_moment_μB_per_formula_unit": 4.99}, "without_it_on_the_same_k_points": {"sizes_of_spin_moments_μB": {"Ni": 1.62}, "net_spin_moment_μB_per_formula_unit": 5.0}, "list_of_orders_from_another_structure_or_filling": [{"order": "parallel spins", "energy_meV_per_magnetic_atom": 0}, {"order": "spins opposed in none of the Ni–Ni pairs at 3.15 Å, 2/3 at 4.43 Å and 2/3 at 4.82 Å", "energy_meV_per_magnetic_atom": 7.6}, {"order": "spins opposed in 2/3 of the Ni–Ni pairs at 3.15 Å, 2/3 at 4.43 Å and 2/3 at 4.82 Å", "energy_meV_per_magnetic_atom": 23}, {"order": "spins opposed in 1/3 of the Ni–Ni pairs at 3.15 Å, all at 4.43 Å and 2/3 at 4.82 Å", "energy_meV_per_magnetic_atom": 26}, {"order": "spins opposed in all of the Ni–Ni pairs at 3.15 Å, 1/3 at 4.43 Å and 2/3 at 4.82 Å", "energy_meV_per_magnetic_atom": 58}]}, "ground_state": {"method": "r²SCAN+U", "program": "dft", "energy_above_hull_meV_per_atom": 86}, "notes_on_the_results": {"notes": ["By their coarse meshes of k-points, the list's energies can be several meV off.", "The runs in the list of orders had another structure, spin state or filling of the orbitals than the ground state, so their energies don't measure the coupling of its spins.", "The crystal's relaxation began in space group R32 with 20 atoms in the primitive cell, and didn't keep that symmetry.", "This is the lowest state found from 11 collinear starts. The list's distances and energies, per Ni, are from rougher runs with fewer k-points, on the structure to which parallel spins first relaxed. With the two compared states relaxed and with the full k-points, the best other state (spins opposed in 2/3 of the pairs at 3.15 Å, 2/3 at 4.43 Å and 2/3 at 4.82 Å) lies 26 meV per Ni higher. The list leaves out further states, from +27 up.", "Parallel spins gain 119 meV per Ni by a distortion that changes the crystal's symmetry, to which an opposed order led.", "Another order, which lay 7.6 meV per Ni above parallel spins in the rougher runs, has no final run on this state's structure. So their lead may be smaller.", "The electrons with a U may settle in several states, and this is the lowest that a search found in this cell.", "It is a half-metal, with its gap in the minority spin.", "The crystal comes out as a metal with its U, which suits insulators: a U favours moments, and an order of charges or orbitals that would open a gap can be missed."]}}